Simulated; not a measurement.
{"property": "formation energy and charge levels of a defect in a 2D semiconductor or insulator", "host": "monolayer MoS₂ (2H) under 2% biaxial compression", "formula": "MoS2", "defect": "Ge on a site of S", "symbol": "Ge_S", "series": ["Atoms on a site of S, in monolayer MoS₂ under 2% biaxial compression, with what is put in changing", "Ge_S in monolayer MoS₂, with the biaxial strain changing"], "method": "Plane-wave PAW DFT in our DFT code, on a free-standing monolayer that repeats only in its plane, with no symmetry and no vibrations. r²SCAN+rVV10 made 66 rough relaxations in a cell of 48 sites at one k-point, from different sites, remade bonds, random moves and net spins, and from the lowest neutral shapes among 120 relaxations in a learned potential. The search had no starts from the learned potential PET-MAD. In 3,051 other cases its starts gave a neutral form over 0.1 eV (4% of a typical gap) below the other first starts' in 1.0%, and such a form of another defect in 2.4%. That test covered only neutral states. r²SCAN+rVV10 relaxed the lowest few at each charge in the main cell of 108 sites at Γ, and HSE06, which has no dispersion here, relaxed the lowest few of those, and each charge's shape at the next. r²SCAN+rVV10 also tried HSE06's lowest. rev-vdW-DF2 relaxed only r²SCAN+rVV10's lowest, or failing that HSE06's. Each of these three functionals has its own lattice, which is strained and held. Forces were brought under 0.025 eV/Å. The charges from −2 to +2 were tried. The screened hybrid is a single point on HSE06's structure. It is r²SCAN with a share of exact exchange that follows the sheet's calculated screening, from 6% at short range to 100% at long range. Spin–orbit coupling is only in the values that name it, which are single points with any moment along the normal. Each listed charge's lowest state in the main cell was tested by our DFT code's search for lower electronic states. A charged cell is corrected to a lone defect by our own form of the dielectric-slab correction (after Komsa and others, Phys. Rev. X 4, 031044), with r²SCAN+rVV10's static polarisabilities and the far atoms' potentials.", "lab_check_and_known_error": "This kind missed its lab check for levels, sites and ionisation energies, and passed it for the type of doping. The levels were measured by tunnelling in Mo and W dichalcogenides on substrates, while these sheets are free, and are themselves uncertain by 0.1 to 0.35 eV. With spin–orbit shifts added, HSE06's one-electron levels missed 21 measured depths by 0.30 eV on average (14% of the gap, against a mark of 10%), mostly by being shallower, and ordered 87% of clearly different pairs rightly. Its charge transition levels missed 12 by 0.29 eV (15%), the screened hybrid's by 0.27 (14%), and both ordered only 55% rightly. HSE06 had the measured type of doping in 24 of 26 cases, and the site, shape or spin in 10 of 14, some of them measured on thicker crystals, and two hosts' ionisation energies missed by 3% on average. Before doubtful measurements were set aside those were 25 of 29, 10 of 15 and, for three hosts, 6%. No formation energy was checked against a measurement. In r²SCAN+rVV10, and mostly in Mo and W dichalcogenides, a cell about twice as large moved formation energies and levels by 0.02 eV on average (under 1% of the mean energy or gap), though a shallow carrier's can move by 0.2. In that functional VASP repeated 49 formation energies to 0.02 eV on average (0.7% of their mean size), and 99 levels to under 0.01 eV (0.3% of the gap). In 59 cases from across this kind, a search with three times the starts found an HSE06 state that was over 0.1 eV lower (4% of a typical gap) at 10 of 195 charges, by up to 0.85 eV, though at none in a Mo or W dichalcogenide.", "definitions": "A defect counts as named while its guests stay near their sites and no other atom leaves its own by most of a bond. Other defects of the same atoms, such as swaps, weren't searched in full. Charge transition levels are thermodynamic, between the lowest shapes and spins found at each charge, and include the weakly screened energy of charging a sheet in vacuum. Of the band gaps, only the screened hybrid's and G₀W₀'s have that energy too, so a level just beyond another method's edge (a negative depth) can be inside a free sheet's gap. The screened hybrid's depths can be a few tenths of an eV too large, as its gap is mostly wider than G₀W₀'s and lacks spin–orbit coupling. A substrate or a dielectric would narrow the gap, and make donors and acceptors shallower. A carrier spreads over the cell if its mean weight on the outer half of the atoms is over 60% of that on all. A charge that is only such a carrier isn't counted, and a method that doesn't hold a charge has no value for its levels. A defect that is positive at mid-gap acts as a donor, and one that is negative as an acceptor, while a neutral one may still be a deep trap. There two charges are given where a level lies within 0.1 eV, and a neutral defect's spread carrier counts as given up. The screening length is 2π times the in-plane polarisability. One-electron levels are Kohn–Sham eigenvalues above that method's valence band, aligned by the far atoms with no charge correction. They're among the ten bands on either side of the last filled one, less those that spread over the cell. Without spin or spin–orbit coupling each holds two electrons. HSE06's solid reservoirs have r²SCAN+rVV10's cells, which are scaled to its own minimum unless they hold layers, chains or molecules. In a limit that is rich in one of the host's elements, the monolayer sets the other's, and no further compound is considered. A method in which the monolayer is unstable against its elements has no such limits. Heights count from the bent sheet, and nearest atoms are in Å from the defect's middle, with z along the normal. Moments are Hirshfeld's. A small v is a vacancy.", "notes": ["In HSE06 the charge -2 is stable over less than 0.15 eV, which is within the method's error."], "host_values": {"lattice_constants_Å": {"HSE06": [3.087], "r²SCAN+rVV10": [3.109], "rev-vdW-DF2": [3.107]}, "bonds_in_HSE06_Å": {"Mo–S": [2.37]}, "band_gap_eV": {"HSE06": 2.5, "screened hybrid": 3.01, "r²SCAN+rVV10": 2.03, "rev-vdW-DF2": 1.81, "r²SCAN+rVV10 with spin–orbit coupling": 1.92}, "valence_band_from_the_vacuum_eV": {"HSE06": -6.28, "screened hybrid": -6.58, "r²SCAN+rVV10": -6.1, "rev-vdW-DF2": -6.07, "r²SCAN+rVV10 with spin–orbit coupling": -6.03}, "static_screening_length_in_r²SCAN+rVV10_Å": 41.1, "formation_energy_eV_per_formula_unit": {"HSE06": -2.88, "r²SCAN+rVV10": -2.73, "rev-vdW-DF2": -2.64}}, "formation_energy_when_neutral_eV": {"from diamond-structure Ge and α-S": {"HSE06": 3.22, "r²SCAN+rVV10": 3.31, "rev-vdW-DF2": 3.03}, "on the two limits": "They are lower bounds, since a guest's own compounds with the host's elements may form first, which can raise them by several eV.", "Mo-rich, with Ge from diamond-structure Ge": {"HSE06": 1.78, "r²SCAN+rVV10": 1.94, "rev-vdW-DF2": 1.71}, "S-rich, with Ge from diamond-structure Ge": {"HSE06": 3.22, "r²SCAN+rVV10": 3.31, "rev-vdW-DF2": 3.03}}, "charge_with_the_Fermi_level_at_mid_gap": {"HSE06": "0", "screened hybrid": "0", "r²SCAN+rVV10": "0", "rev-vdW-DF2": "0"}, "charges_stable_within_the_gap": {"HSE06": [1, 0, -1, -2], "screened hybrid": [1, 0, -1, -2]}, "charge_transition_levels": [{"transition": "(+2/+1)", "from_the_vacuum_eV": {"HSE06": -6.77, "screened hybrid": -6.77, "r²SCAN+rVV10": -6.78, "rev-vdW-DF2": -6.82, "r²SCAN+rVV10 with spin–orbit coupling": -6.78}, "above_the_valence_band_eV": {"HSE06": -0.49, "screened hybrid": -0.19, "r²SCAN+rVV10": -0.68, "rev-vdW-DF2": -0.75, "r²SCAN+rVV10 with spin–orbit coupling": -0.75}, "below_the_conduction_band_eV": {"HSE06": 2.99, "screened hybrid": 3.21, "r²SCAN+rVV10": 2.71, "rev-vdW-DF2": 2.56, "r²SCAN+rVV10 with spin–orbit coupling": 2.68}}, {"transition": "(+1/0)", "from_the_vacuum_eV": {"HSE06": -6.01, "screened hybrid": -6.02, "r²SCAN+rVV10": -6.04, "rev-vdW-DF2": -5.98, "r²SCAN+rVV10 with spin–orbit coupling": -6.03}, "above_the_valence_band_eV": {"HSE06": 0.27, "screened hybrid": 0.55, "r²SCAN+rVV10": 0.07, "rev-vdW-DF2": 0.09, "r²SCAN+rVV10 with spin–orbit coupling": 0.0}, "below_the_conduction_band_eV": {"HSE06": 2.23, "screened hybrid": 2.46, "r²SCAN+rVV10": 1.96, "rev-vdW-DF2": 1.72, "r²SCAN+rVV10 with spin–orbit coupling": 1.93}}, {"transition": "(0/-1)", "from_the_vacuum_eV": {"HSE06": -4.82, "screened hybrid": -4.84, "r²SCAN+rVV10": -4.89, "rev-vdW-DF2": -4.94, "r²SCAN+rVV10 with spin–orbit coupling": -4.89}, "above_the_valence_band_eV": {"HSE06": 1.46, "screened hybrid": 1.74, "r²SCAN+rVV10": 1.21, "rev-vdW-DF2": 1.13, "r²SCAN+rVV10 with spin–orbit coupling": 1.14}, "below_the_conduction_band_eV": {"HSE06": 1.04, "screened hybrid": 1.28, "r²SCAN+rVV10": 0.81, "rev-vdW-DF2": 0.68, "r²SCAN+rVV10 with spin–orbit coupling": 0.78}}, {"transition": "(-1/-2)", "from_the_vacuum_eV": {"HSE06": -3.87, "screened hybrid": -3.87, "r²SCAN+rVV10": -3.92, "rev-vdW-DF2": -3.96, "r²SCAN+rVV10 with spin–orbit coupling": -3.92}, "above_the_valence_band_eV": {"HSE06": 2.42, "screened hybrid": 2.71, "r²SCAN+rVV10": 2.18, "rev-vdW-DF2": 2.11, "r²SCAN+rVV10 with spin–orbit coupling": 2.11}, "below_the_conduction_band_eV": {"HSE06": 0.08, "screened hybrid": 0.31, "r²SCAN+rVV10": -0.15, "rev-vdW-DF2": -0.3, "r²SCAN+rVV10 with spin–orbit coupling": -0.19}}], "agreement_of_the_methods": "HSE06, r²SCAN+rVV10 and rev-vdW-DF2 agree on the sign of the formation energy from the elements, and span 0.28 eV, or 8% of the largest. HSE06, screened hybrid, r²SCAN+rVV10 and rev-vdW-DF2 agree on its charge at mid-gap. From the vacuum, the 4 functionals' (+2/+1) levels span 0.05 eV, or 2% of HSE06's gap. From the vacuum, the 4 functionals' (+1/0) levels span 0.06 eV, or 2% of HSE06's gap. From the vacuum, the 4 functionals' (0/-1) levels span 0.12 eV, or 5% of HSE06's gap. From the vacuum, the 4 functionals' (-1/-2) levels span 0.09 eV, or 4% of HSE06's gap.", "states": [{"charge": 2, "method": "HSE06", "net_spin_μB": 0, "structure": "One Ge lies 0.93 Å outwards and 0.82 Å sideways from a site of S, with 2 S at 2.50 Å and 1 Mo at 2.76 Å. From it, that site's other neighbours are 2 Mo at 3.40 Å.", "Bader_charges_e": ["Ge +0.71"], "one_electron_levels_in_the_gap_eV": {"HSE06": ["1.09: empty, 64% on Mo, 31% on S, 5% on Ge", "1.16: empty, 58% on Mo, 31% on S, 11% on Ge", "1.88: empty, 44% on Mo, 33% on S, 23% on Ge", "2.04: empty, 49% on Mo, 37% on S, 14% on Ge"], "r²SCAN+rVV10 with spin–orbit coupling": ["0.59 (×2): empty", "0.67 (×2): empty", "1.36 (×2): empty", "1.51 (×2): empty", "1.83 (×4): empty"]}, "charge_correction_eV": 3.25, "nearest_atoms": ["Ge 0.00 -0.41 2.44", "Mo 1.50 1.26 -0.11", "Mo -1.51 1.27 -0.11", "Mo 0.00 -1.33 -0.17", "S 1.52 -2.18 1.52", "S -1.52 -2.18 1.52", "S 1.50 3.01 1.50", "S -1.50 3.01 1.50", "S -3.01 0.41 1.52", "S 3.01 0.41 1.52", "S 0.00 0.41 -1.72"], "next_states_found": [{"higher_by_eV": {"HSE06": 0.01}, "net_spin_μB": 0, "structure": "One Ge lies 0.90 Å outwards and 0.78 Å sideways from a site of S, with 2 S at 2.51 Å and 2 Mo at 2.94 Å. From it, that site's other neighbours are 1 Mo at 3.56 Å."}]}, {"charge": 1, "method": "HSE06", "net_spin_μB": 1, "structure": "One Ge lies 0.67 Å outwards and 0.38 Å sideways from a site of S, with 3 Mo at 2.82 (×2) and 3.09 Å.", "largest_moments_μB": ["Mo 0.34", "Mo 0.33", "Ge 0.12", "Mo -0.05"], "Bader_charges_e": ["Ge +0.48"], "one_electron_levels_in_the_gap_eV": {"HSE06": ["0.20: up, filled, 56% on Mo, 32% on S, 12% on Ge", "1.09: up, empty, 55% on Mo, 30% on S, 16% on Ge", "2.25: up, empty, 49% on Mo, 41% on S, 9% on Ge", "1.17 (×2): down, empty, 55% on Mo, 30% on S, 16% on Ge", "2.26: down, empty, 49% on Mo, 41% on S, 10% on Ge"], "r²SCAN+rVV10 with spin–orbit coupling": ["0.13: filled", "0.60: empty", "0.66 (×2): empty", "1.71 (×2): empty"]}, "charge_correction_eV": 0.81, "nearest_atoms": ["Ge 0.00 0.00 2.16", "Mo 1.81 1.04 -0.11", "Mo 0.37 -1.57 -0.15", "Mo -1.18 1.10 -0.15", "S -1.15 -2.40 1.51", "S -2.66 0.20 1.51", "S 3.32 0.17 1.50", "S 1.81 2.79 1.51", "S -1.18 2.82 1.50", "S 1.86 -2.44 1.50", "S 0.33 0.19 -1.72"]}, {"charge": 0, "method": "HSE06", "net_spin_μB": 2, "structure": "One Ge lies 0.54 Å outwards from a site of S, with 3 Mo at 2.78 Å.", "largest_moments_μB": ["Mo 0.40", "Mo 0.40", "Mo 0.40", "Ge 0.30"], "Bader_charges_e": ["Ge +0.30"], "one_electron_levels_in_the_gap_eV": {"HSE06": ["0.28 (×2): up, filled, 55% on Mo, 32% on S, 14% on Ge", "1.39 (×2): down, empty, 53% on Mo, 28% on S, 19% on Ge"], "r²SCAN+rVV10 with spin–orbit coupling": ["0.23 (×2): filled", "0.86 (×2): empty"]}, "nearest_atoms": ["Ge 0.00 0.00 2.05", "Mo 0.00 -1.76 -0.11", "Mo -1.52 0.88 -0.11", "Mo 1.52 0.88 -0.11", "S -1.52 -2.62 1.52", "S -1.51 2.62 1.52", "S 1.51 -2.62 1.52", "S 3.02 0.00 1.52", "S 1.51 2.62 1.52", "S -3.03 0.00 1.52", "S 0.00 0.00 -1.68"], "next_states_found": [{"higher_by_eV": {"HSE06": 0.11}, "net_spin_μB": 0, "structure": "One Ge lies 0.54 Å outwards and 0.09 Å sideways from a site of S, with 3 Mo at 2.72 and 2.81 (×2) Å. Its moments are opposed (a broken-symmetry state), so this isn't a true gap between multiplets."}, {"higher_by_eV": {"HSE06": 0.16}, "net_spin_μB": 0, "structure": "One Ge lies 0.54 Å outwards and 0.16 Å sideways from a site of S, with 3 Mo at 2.71 and 2.82 (×2) Å."}]}, {"charge": -1, "method": "HSE06", "net_spin_μB": 1, "structure": "One Ge lies 0.43 Å outwards and 0.06 Å sideways from a site of S, with 3 Mo at 2.68 and 2.71 (×2) Å.", "largest_moments_μB": ["Mo 0.38", "Mo 0.27", "Ge 0.14", "Mo -0.06"], "Bader_charges_e": ["Ge +0.18"], "one_electron_levels_in_the_gap_eV": {"HSE06": ["0.57: up, filled, 55% on Mo, 31% on S, 15% on Ge", "0.64: up, filled, 54% on Mo, 29% on S, 17% on Ge", "0.12: down, filled, 47% on Ge, 36% on Mo, 17% on S", "0.78: down, filled, 54% on Mo, 29% on S, 17% on Ge", "1.61: down, empty, 54% on Mo, 28% on S, 18% on Ge"], "r²SCAN+rVV10 with spin–orbit coupling": ["0.12: filled", "0.51: filled", "0.60: filled", "0.69: filled", "1.09: empty"]}, "charge_correction_eV": 0.8, "nearest_atoms": ["Ge 0.00 0.00 1.96", "Mo -0.08 -1.80 -0.08", "Mo -1.59 0.80 -0.08", "Mo 1.52 0.85 -0.07", "S 1.47 -2.65 1.53", "S -1.55 2.56 1.53", "S 1.50 2.59 1.53", "S -1.58 -2.67 1.53", "S 3.03 -0.03 1.53", "S -3.10 -0.07 1.53", "S -0.03 -0.04 -1.63"], "next_states_found": [{"higher_by_eV": {"HSE06": 0.18}, "net_spin_μB": 1, "structure": "One Ge lies 0.13 Å outwards from a site of S, with 3 Mo at 2.50 Å."}]}, {"charge": -2, "method": "HSE06", "net_spin_μB": 0, "structure": "One Ge lies 0.34 Å outwards from a site of S, with 3 Mo at 2.63 Å.", "Bader_charges_e": ["Ge +0.07"], "one_electron_levels_in_the_gap_eV": {"HSE06": ["0.61: filled, 50% on Ge, 33% on Mo, 18% on S", "0.96 (×2): filled, 55% on Mo, 28% on S, 17% on Ge"], "r²SCAN+rVV10 with spin–orbit coupling": ["0.02 (×2): filled", "0.58 (×2): filled", "0.89 (×4): filled"]}, "charge_correction_eV": 3.24, "nearest_atoms": ["Ge 0.00 0.00 1.88", "Mo 1.55 0.89 -0.05", "Mo 0.00 -1.79 -0.05", "Mo -1.55 0.90 -0.05", "S 3.05 0.00 1.54", "S 1.53 2.64 1.54", "S 1.53 -2.64 1.54", "S -3.05 0.00 1.54", "S -1.53 -2.64 1.54", "S -1.53 2.64 1.54", "S 0.00 0.00 -1.59"]}], "lowest_neutral_shapes_of_the_search": [{"method": "r²SCAN+rVV10, roughly, in the small cell", "above_the_lowest_eV": 0.0, "net_spin_μB": 2, "structure": "One Ge lies 0.52 Å outwards from a site of S, with 3 Mo at 2.78 Å."}, {"method": "r²SCAN+rVV10, roughly, in the small cell", "above_the_lowest_eV": 0.86, "net_spin_μB": 0, "structure": "One Ge lies 0.08 Å inwards from a site of S, with 3 Mo at 2.41 Å."}], "run_times": ["r²SCAN+rVV10 single point in our DFT code (48 atoms): 12 s on 4 vCPUs (AMD EPYC).", "r²SCAN+rVV10 rough relaxations of the search, up to eight in turn, in our DFT code, 16 runs (48 atoms): 32 to 1,240 s each on 4 vCPUs (AMD EPYC 9755).", "relaxations with a learned potential, and not DFT (48 atoms): 7 s on one shared H100.", "r²SCAN+rVV10 single point in our DFT code, 7 runs (108 atoms): 25 to 121 s each on 16 vCPUs (AMD EPYC, AMD EPYC 9755).", "r²SCAN+rVV10 relaxation in our DFT code, 10 runs (108 atoms): 68 to 241 s each on 16 vCPUs (AMD EPYC 9755, Intel Xeon 6975P-C).", "HSE06 single point in our DFT code (108 atoms): 11 s on one H200.", "HSE06 relaxation in our DFT code, 13 runs (108 atoms): 11 to 23 s each on one H100.", "HSE06 search for a lower electronic state in our DFT code, 6 runs (108 atoms): 27 to 55 s each on one H100.", "r²SCAN+rVV10 search for a lower electronic state in our DFT code, 7 runs (108 atoms): 319 to 1,009 s each on 16 vCPUs (AMD EPYC 9755, Intel Xeon 6975P-C, Intel Xeon Platinum 8488C).", "screened hybrid single point in our DFT code (108 atoms): 22 s on one H200.", "screened hybrid single point with a search for a lower electronic state in our DFT code, 5 runs (108 atoms): 31 to 80 s each on one H100.", "rev-vdW-DF2 single point in our DFT code (108 atoms): 20 s on 16 vCPUs (AMD EPYC).", "rev-vdW-DF2 relaxation with a search for a lower electronic state in our DFT code, 5 runs (108 atoms): 68 to 278 s each on 16 vCPUs (AMD EPYC 9755).", "r²SCAN+rVV10 spin–orbit single point in our DFT code (108 atoms): 13 s on one H200.", "r²SCAN+rVV10 spin–orbit single point with a search for a lower electronic state in our DFT code, 5 runs (108 atoms): 17 to 34 s each on one H100."]}